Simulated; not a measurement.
{"formula": "RbSb", "space_group": "P2_12_12_1", "property": "band gap under pressure", "method": {"name": "r²SCAN+rVV10, from cells of slightly less and more volume with the shape and atoms relaxed, at 0 K", "program": "dft", "known_error": "In our tests of r²SCAN on nine mostly stiff crystals without moments, the gap's dE/d ln V was on average 1.0 eV from the measured one and its dE/dP 7 meV per GPa, though a soft crystal's error per GPa can be many times that."}, "notes": ["The slopes leave out spin–orbit coupling, which can change them.", "The remaining notes are on the crystal's structure and ground state.", "Without spin–orbit coupling, a narrow gap in r²SCAN+rVV10 of a compound of Sb, Te, Hg or Tl can be too wide as well as too narrow."], "caution": "Some of these results are doubtful; see the notes after them.", "values": {"gap_slope_with_pressure_meV_per_GPa": 64.4, "gap_slope_with_log_volume_eV": -0.95, "least_direct_gap_slope_with_log_volume_eV": -0.95, "hydrostatic_bulk_modulus_GPa": 14.7}, "structure": {"cell": {"a": 7.188, "b": 7.288, "c": 12.781}, "sites": [["Rb", "4a", 0.0909, 0.101, 0.4177], ["Rb", "4a", 0.1756, 0.3388, 0.7844], ["Sb", "4a", 0.0891, 0.554, 0.533], ["Sb", "4a", 0.177, 0.1694, 0.1214]], "relaxed_in": "r²SCAN+rVV10", "starting_structure": "a measured one from the Crystallography Open Database"}, "ground_state": {"method": "r²SCAN+rVV10", "program": "dft", "energy_above_hull_meV_per_atom": 0, "band_gap_eV": 0.84, "band_gap_with_spin_orbit_eV": 0.81, "magnetic_order": "none"}, "notes_on_the_results": {"notes": ["With 2% less and more volume (steps of 0.02 in ln V), and the shape and atoms relaxed, the pressure changes by +0.31 and −0.28 GPa, which is a bulk modulus of 14.7 GPa. Each 1% of volume changes a by 0.26%, b by 0.46% and c by 0.28%.", "The r²SCAN+rVV10 gap changes by +19 meV when squeezed and by −19 meV when stretched, so dE/d ln V is −0.95 eV and dE/dP is 64.4 meV per GPa.", "The gap stays direct, so the least direct gap has nearly the same slope.", "A slope of under 1 eV in the volume is within the method's error, so even its sign is unsure."]}, "run_times": {"this_property": ["r²SCAN+rVV10 relaxation in a fixed cell, 6 runs (16 atoms, 72 k-points): from 16 s (1 step) to 45 s (5 steps) on 16 vCPUs (AMD EPYC), summing to 3.2 min.", "r²SCAN+rVV10 single point with band energies, 3 runs (16 atoms, 36 k-points, bands at 33 k-points): 18 to 21 s each on 16 vCPUs (AMD EPYC), summing to 58 s.", "Together these used 67 vCPU-minutes."]}}